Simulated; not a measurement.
{"formula": "Ca3Pd5Ga2", "space_group": "P4/mbm", "property": "optical response and colour of a metal", "method": {"name": "r²SCAN", "program": "dft", "known_error": "In our tests on 21 metals, its reflectance near 633 nm missed the measured one by 4 percentage points in the median, but by 19 to 28 in copper, TiN and AuAl₂, and in an earlier test by 38 in VN."}, "notes": ["The spectrum is that of independent particles, without local fields or spin–orbit coupling. The free electrons' damping isn't calculated, but taken as 0.1 eV. The transitions between bands are smeared by 0.1 eV, and their lifetimes, which would smooth peaks and dips, are left out.", "A reflectance is a flat surface's at normal incidence, and the colour is that of its mirror reflection in daylight. They and ε are means over polarisations. The film is free-standing and has that mean ε, and the sunlight is AM1.5G. The sphere is far smaller than the wavelength, and a value for a range is a mean over photon energy.", "The lowest plasmon is taken as the first energy at which ε₁ rises through zero with an ε₂ under 2, or under 5 if that zero is sharp. The strongest peak of energy loss can lie far higher. Over 8 eV ε₁ often grazes zero, so the plasmon can be many eV wide, and another zero could have counted. Its energy hasn't been tested against measurement."], "structure": {"cell": {"a": 10.073, "c": 3.792}, "sites": [["Ca", "2a", 0, 0, 0], ["Ca", "4g", 0.175, 0.675, 0], ["Pd", "2c", 0, 0.5, 0.5], ["Pd", "8j", 0.0706, 0.2209, 0.5], ["Ga", "4g", 0.3789, 0.8789, 0]], "relaxed_in": "r²SCAN", "starting_structure": "a calculated one from the Alexandria database"}, "values": {"unscreened_plasma_energy_of_free_electrons_eV": 4.69, "least_unscreened_plasma_energy_over_polarisations_eV": 3.15, "polarisation_of_plasmon_and_onset": "along c", "lowest_plasmon_eV": 9.35, "interband_onset_eV": null, "reflectance_percent": {"450 nm": 50, "550 nm": 68, "633 nm": 68, "650 nm": 68}, "permittivity_at_633_nm": {"ε1": -10, "ε2": 11}, "interband_ε2": {"0.5 eV": 65, "0.75 eV": 51, "1 eV": 45, "1.25 eV": 26, "1.5 eV": 14, "2 eV": 10, "3 eV": 4.8, "5 eV": 5.2}, "plasmonic_quality_−ε1/ε2_at_633_nm": 0.95, "colour_CIELAB": {"L*": 85, "a*": -5, "b*": 15, "C*": 15}, "sunlight_absorbed_by_an_opaque_piece_percent": 31, "daylight_through_a_10_nm_film_percent": 43, "width_of_hyperbolic_range_eV": 0.0, "absorption_of_a_small_sphere_in_water_um2_per_um3": {"400 to 700 nm": 36, "700 to 1350 nm": 4.1}, "mean_interband_ε2_from_800_to_2500_nm": 39}, "ground_state": {"method": "r²SCAN", "program": "dft", "energy_above_hull_meV_per_atom": 92, "magnetic_order": "none"}, "notes_on_the_results": {"notes": ["The free electrons' plasma energy is 4.69 eV (3.2 across c and 6.8 along c). The plasmon is given for light polarised along c, where the crystal conducts best. That polarisation's ε₁ first rises through zero at 3.71 eV, but with an ε₂ of 3.9 that is too damped to count as a plasmon. With such a loss a zero counts only if its width is under a fifth of its energy, and this one's width is 3.16 eV. The lowest zero that is sharp, or has little loss, is the plasmon at 9.35 eV.", "For light polarised along c, the ε₂ of the transitions between bands is already over 1 at 0.3 eV, the lowest energy that is looked at, so no onset is given. A clear window, in which it stays under 1 just above the plasmon, is looked for only where the plasmon lies under 5 eV.", "At 633 nm, by axis, ε is −7.9 + 12i across c and −14 + 8.1i along c. Depending on the polarisation, it reflects 62% across c and 79% along c, a contrast of 17 points.", "Between 0.5 and 5 eV, a small sphere of it in water absorbs with its most prominent peak at 2.95 eV, where its cross-section for each volume is 61 μm² per μm³ and ε is −3.6 + 3.4i for the polarisation that absorbs most. The sphere's plasmon needs ε₁ near −3.5 and a small ε₂.", "From 4.69 eV to 5.23 eV, ε₁ is negative for one polarisation and positive for another, and that is the widest of several such stretches. But to count as hyperbolic it has to be larger in size than ε₂ in both, and no such range is 0.05 eV wide. Within that stretch it comes nearest at 4.92 eV, where ε is −0.59 + 5.4i across c and 1.3 + 5.2i along c."]}, "run_times": {"this_property": ["r²SCAN single point with independent-particle optics (20 atoms, 144 k-points, 72-point k-mesh for the optics, 343 bands, k·p interpolation between the k-points): 7.6 min on 4 vCPUs (Intel Xeon)."]}}